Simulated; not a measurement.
{"formula": "Ti2NbPt3", "space_group": "Imma", "property": "relaxed structure and formation energy", "method": {"name": "r²SCAN", "program": "dft", "known_error": "On alloys and other crystals with few anions or none in our tests, it missed measured formation enthalpies by 0.05 eV per atom and volumes by 1.5% on average. Its competing phases and elements may have used any of our builds. Put on one zero, their energies agreed within 0.13 meV per atom in nine of ten, but about one magnetic run in fifty ended in another state."}, "notes": ["A learned potential took the relaxation's first steps, and DFT finished it. No distortion of lower symmetry was looked for, except any that an order of spins or orbitals brings, so the crystal may be unstable against one.", "The values with spin–orbit coupling rest on a further run, with no atom moved and the spins started along c. All the others leave it out.", "The hull is built from a list of measured and predicted phases of these elements, in the same method. Most of those were relaxed by a learned potential and then loosely by DFT, which in a few left the potential's cell as it was.", "In our tests the cohesive energies of 22 transition metals missed by 0.4 eV per atom on average, and a compound carries its elements' errors in proportion.", "The states at the Fermi level are averaged over about 0.1 eV.", "A label such as Ti1 counts that element's sites, in the structure's order.", "The formation energy is relative to ω-Ti (lower in r²SCAN than its usual form), bcc Nb and fcc Pt.", "Our list of phases has no other structure of this formula, so none was compared.", "r²SCAN can give a metal moments that are too large, or that the real one lacks, and can choose the wrong order."], "caution": "Some of these results are doubtful; see the notes after them.", "values": {"formation_energy_eV_per_atom": -0.886, "energy_above_hull_meV_per_atom": 21, "cohesive_energy_eV_per_atom": 6.36, "band_gap_eV": 0.0, "states_at_fermi_level_per_eV_per_atom": 0.67, "unenhanced_sommerfeld_coefficient_mJ_per_K2_per_mol_of_atoms": 1.58, "density_g_per_cm3": 13.72, "volume_Å3_per_atom": 15.62, "magnetic_order": "ferromagnetic", "kind_of_order_is_decided_in_this_method": false, "net_moment_μB_per_formula_unit": 1.04, "formation_energy_with_spin_orbit_eV_per_atom": -0.879, "band_gap_with_spin_orbit_eV": 0.0, "states_at_fermi_level_with_spin_orbit_per_eV_per_atom": 0.67, "dimensions_of_bonding": 3, "is_polar": false, "nearest_neighbours_Å": {"Nb–Nb": 2.74, "Ti–Pt": 2.76, "Ti–Nb": 2.8}, "neighbours": {"Ti1": "8 Pt (4 at 2.76, 2 at 2.78 and 2 at 2.79 Å) and 4 Ti (2 at 2.83 and 2 at 2.84 Å) [cuboctahedron]", "Ti2": "2 Nb at 2.80 Å, 8 Pt (4 at 2.80 and 4 at 2.81 Å) and 2 Ti at 2.84 Å [cuboctahedron]", "Nb": "2 Nb at 2.74 Å, 2 Ti at 2.80 Å and 8 Pt (2 at 2.82, 2 at 2.84 and 4 at 2.85 Å) [cuboctahedron]", "Pt1": "6 Ti (2 at 2.79 and 4 at 2.81 Å), 4 Pt at 2.80 Å and 2 Nb at 2.84 Å [cuboctahedron]", "Pt2": "5 Ti (2 at 2.76, 1 at 2.78 and 2 at 2.80 Å), 4 Pt (2 at 2.80 and 2 at 2.82 Å) and 3 Nb (1 at 2.82 and 2 at 2.85 Å) [cuboctahedron]"}, "lowest_mixture_of_other_formulas": [{"formula": "TiPt", "space_group": "P2_1/m", "share_of_atoms": 0.667, "formation_energy_eV_per_atom": -1.005, "structure_is_by_analogy": true}, {"formula": "NbPt", "space_group": "P4/mmm", "share_of_atoms": 0.333, "formation_energy_eV_per_atom": -0.71, "structure_is_by_analogy": true}], "energy_above_that_mixture_meV_per_atom": 21}, "structure": {"cell": {"a": 3.974, "b": 7.925, "c": 11.9}, "sites": [["Ti", "4e", 0, 0.25, 0.165], ["Ti", "4e", 0, 0.25, 0.5056], ["Nb", "4e", 0, 0.25, 0.8291], ["Pt", "4a", 0, 0, 0], ["Pt", "8h", 0, 0.0083, 0.3342]], "relaxed_in": "r²SCAN", "before_relaxation": {"source": "a calculated one from the Alexandria database", "space_group": "Imma", "cell": {"a": 3.992, "b": 7.954, "c": 11.987}, "sites": [["Ti", "4e", 0, 0.25, 0.1644], ["Ti", "4e", 0, 0.25, 0.5058], ["Nb", "4e", 0, 0.25, 0.8298], ["Pt", "4a", 0, 0, 0], ["Pt", "8h", 0, 0.0095, 0.3342]]}}, "notes_on_the_results": {"notes": ["Another state ties with parallel spins, which are shown by convention.", "The magnetic order is undecided, since the lowest states are too close to rank with confidence."]}, "run_times": {"relaxation_and_ground_state": ["The learned potential PET-MAD, first guess at the structure, which DFT may not use (12 atoms): 13 s on 4 vCPUs (AMD EPYC).", "r²SCAN single point, 7 runs (12 atoms): from 11 s (189 k-points, light settings) to 52 s (189 k-points, spin-polarised, light settings) on 4 vCPUs (AMD EPYC), summing to 3.8 min.", "r²SCAN single point, 18 runs (spin-polarised): from 10 s (12 atoms, 300 k-points, light settings) to 89 s (24 atoms, 144 k-points, light settings) on 16 vCPUs (AMD EPYC), summing to 12 min.", "r²SCAN relaxation, 3 runs (spin-polarised): from 27 s (12 atoms, 540 k-points, 4 steps) to 1.7 min (24 atoms, 270 k-points, 4 steps) on 16 vCPUs (AMD EPYC), summing to 2.7 min.", "r²SCAN single point (12 atoms, 189 k-points, spin-polarised, light settings): 93 s on 4 vCPUs (AMD EPYC).", "r²SCAN single point, 2 runs (24 atoms, spin-polarised, light settings): 2.4 min (144 k-points) and 3.8 min (160 k-points) on 16 vCPUs (AMD EPYC).", "r²SCAN single point with band energies (12 atoms, 540 k-points, bands at 193 k-points, spin-polarised): 35 s on 16 vCPUs (AMD EPYC).", "r²SCAN single point with density of states (12 atoms, 128 k-points, 1,024-point k-mesh for the density of states, spin-polarised): 24 s on 16 vCPUs (AMD EPYC).", "r²SCAN+SOC single point with density of states (12 atoms, 128 k-points, 1,024-point k-mesh for the density of states): 73 s on 16 vCPUs (AMD EPYC).", "Together these used 6.5 vCPU-hours."]}}